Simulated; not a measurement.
{"formula": "ZrSe2IBr", "space_group": "P-1", "property": "refractive index and optical absorption", "method": {"name": "r²SCAN+rVV10 by independent particles, moved to HSE06's gap, without excitons, local fields, phonons or spin–orbit coupling", "program": "dft", "known_error": "In our tests on 54 crystals with direct gaps over 1.2 eV, it missed the refractive index measured below the gap by 3% on average, while Abbe numbers were about a quarter too high, and absorption near the edge was often only half the measured."}, "notes": ["Local fields would lower the index and the absorption most for light polarised perpendicular to its layers. In our tests on four layered semiconductors, that index less the one within the layers was 0.2 to 0.6 too high, so a large birefringence may be half the real one, and a small one many times too small or of the wrong sign. If p, d or f levels of I form a band edge, spin–orbit coupling mixes them, which can brighten a weak or forbidden transition, though not one that parity forbids, and can shrink the spread between polarisations.", "The onsets share the error of HSE06's gap. In our tests on 150 semiconductors to which it gave 1 to 4 eV, HSE06 missed the measured gap by 0.3 eV on average, and was up to about 1 eV too narrow in ionic ones.", "Coordinates of k are in the reciprocal axes of the conventional cell.", "The remaining notes are on the crystal's structure and ground state.", "The gap in r²SCAN+rVV10 is typically 20 to 30% too narrow, by our tests."], "caution": "Some of these results are doubtful; see the notes after them.", "structure": {"cell": {"a": 7.052, "b": 7.134, "c": 7.4, "alpha": 67.51, "beta": 71.23, "gamma": 62.19}, "sites": [["Zr", "2i", 0.1294, 0.2234, 0.5001], ["Se", "2i", 0.0521, 0.5947, 0.1822], ["Se", "2i", 0.2567, 0.4632, 0.6152], ["I", "2i", 0.4209, 0.8333, 0.7615], ["Br", "2i", 0.1583, 0.9886, 0.27]], "relaxed_in": "r²SCAN+rVV10", "starting_structure": "a calculated one from the Open Quantum Materials Database"}, "values": {"refractive_index_at_long_wavelengths": 2.52, "electronic_permittivity": 6.33, "refractive_index_at_589_nm": 2.87, "refractive_index_at_589_nm_by_polarisation": {"at 7° from c": 2.76, "at 35° from b": 2.83, "at 58° from a": 3.01}, "birefringence_at_long_wavelengths": 0.177, "birefringence_at_589_nm": 0.241, "abbe_number": null, "onset_of_direct_absorption_at_1_per_μm_eV": 2.07, "onset_above_band_gap_eV": 0.14, "onset_of_direct_absorption_at_10_per_μm_eV": 3.01, "direct_absorption_at_589_nm_per_μm": 1.6, "efficiency_of_an_ideal_solar_cell_0.5_μm_thick_by_direct_absorption_percent": 19.6}, "ground_state": {"method": "r²SCAN+rVV10", "program": "dft", "energy_above_hull_meV_per_atom": 0, "magnetic_order": "none"}, "notes_on_the_results": {"notes": ["Every transition is moved up by 0.55 eV, which makes the least direct gap 2.02 eV, as in HSE06. The band gap in HSE06 is 1.93 eV, and without phonons nothing is absorbed between the two.", "The transition across r²SCAN+rVV10's least direct gap, at a point near k = (0.39, 0.22, −0.24), is weak: its Kane energy 2|p|²/m is 0.09 eV, as a mean over polarisations. The first transition at that point whose mean Kane energy is 1 eV or more lies 2.41 eV higher.", "Some polarisation reaches 1 per μm at 2.03 eV, and at 2.21 eV all of them do, a spread of 0.18 eV. The first polarisation lies at 7° from c and the last at 27° from b, 87° apart.", "Up to 9 eV, the mean ε₂, smoothed by 0.1 eV, has a peak of 11 at 5.0 eV.", "Light of 589 nm lies above the direct gap, so the index there is the real part of a complex one, which we haven't tested and which can change fast with the wavelength. The mean index rises by 0.1138 from 656 to 486 nm, for an Abbe number of 16.4, which doesn't count, since the crystal absorbs at or near those wavelengths.", "Sunlight (AM1.5G) offers 16.3 mA/cm² above the band gap of 1.93 eV, of which a film 500 nm thick on a mirror, with no reflection at its front, absorbs 13.1 by direct transitions. With only the radiative loss of a perfect absorber with that gap, a film's efficiency would be 19.6%.", "Spin–orbit coupling, which is left out, narrows the least direct gap by 0.06 eV, and may move the onsets by as much."]}, "run_times": {"this_property": ["HSE06 single point with band energies (10 atoms, 60 k-points, bands at 9 k-points): 39 s on 32 vCPUs (Intel Xeon).", "r²SCAN+rVV10 single point with independent-particle optics (10 atoms, 4×4×4 k-mesh, 131 bands, k·p interpolation between the k-points): 2.8 min on 4 vCPUs (Intel Xeon).", "r²SCAN+rVV10 single point with independent-particle optics (10 atoms, 4×4×4 k-mesh, 1 k-point for the optics, 27 empty bands): 1.7 min on 4 vCPUs (Intel Xeon).", "Together these used 39 vCPU-minutes."]}}